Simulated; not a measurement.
{"formula": "Sr5Mo2N7", "space_group": "P-1", "property": "Seebeck coefficient against doping and temperature", "of": {"carriers": "holes"}, "method": {"name": "Boltzmann equation at a constant relaxation time, on r²SCAN's bands with spin–orbit coupling", "program": "The DFT code and BoltzTraP2 26.3.1", "known_error": "In our only tests with gaps over 1 eV in r²SCAN, on three oxides and TiCoSb, whose gaps reach 2.2 eV, it fell short of all 14 measured coefficients, typically by a third. Our checks add no k-points between the lines that a note describes, so a value can occasionally be off by several times what they show, above all where many bands cross near an edge, as in a supercell."}, "notes": ["Each mass is that of one parabolic band with as many holes and the same conductivity or Seebeck coefficient. Those are of the holes alone, and count the undoped crystal's own among them.", "While one sign of carrier conducts, the coefficient depends on how the relaxation time changes with energy, and not on its length. The second set of values has scattering in proportion to the density of states, which in doped crystals missed measurements by more, nearly always falling short, and sometimes had the wrong sign.", "The highest power factor is sought among the dopings of 10¹⁷ to 10²¹ per cm³ that give the coefficient the carriers' own sign, and leave the Fermi level within 0.5 eV of the gap.", "Doping only moves the Fermi level in the static crystal's bands, which is crude at 10²¹ per cm³. Phonon drag and polarons are left out, and whether the crystal can be so doped or so heated isn't calculated.", "The remaining notes are on the crystal's structure and ground state.", "The gap in r²SCAN is typically 20 to 30% too narrow, by our tests."], "caution": "Some of these results are doubtful; see the notes after them.", "values": {"net_doping_per_cm3": [1e+18, 1e+19, 1e+20, 1e+21], "seebeck_coefficient_microvolt_per_K": {"300 K": [669, 470, 272, 65], "600 K": [696, 498, 298, 81], "900 K": [573, 504, 305, 86]}, "seebeck_coefficient_with_scattering_by_density_of_states_microvolt_per_K": {"300 K": [638, 440, 242, 42], "600 K": [680, 482, 282, 67], "900 K": [405, 492, 295, 77]}, "seebeck_coefficient_by_axis_microvolt_per_K": {"best conducting": {"300 K": [662, 463, 265, 75], "600 K": [701, 502, 302, 85], "900 K": [607, 507, 308, 89]}, "second": {"300 K": [677, 478, 278, 53], "600 K": [691, 492, 292, 74], "900 K": [601, 500, 301, 82]}, "third": {"300 K": [666, 468, 274, 95], "600 K": [708, 509, 310, 97], "900 K": [-147, 498, 315, 97]}}, "conductivity_over_relaxation_time_1e18_per_ohm_m_s": {"300 K": [0.0032, 0.032, 0.31, 2.1], "600 K": [0.0017, 0.017, 0.17, 1.2], "900 K": [0.0012, 0.011, 0.11, 0.82]}, "conductivity_over_relaxation_time_by_axis_1e18_per_ohm_m_s": {"best conducting": {"300 K": [0.005, 0.049, 0.47, 3.3], "600 K": [0.0027, 0.027, 0.26, 1.9], "900 K": [0.0019, 0.018, 0.17, 1.3]}, "second": {"300 K": [0.0045, 0.045, 0.44, 2.9], "600 K": [0.0024, 0.024, 0.23, 1.6], "900 K": [0.0017, 0.016, 0.15, 1.1]}, "third": {"300 K": [0.00021, 0.0021, 0.019, 0.14], "600 K": [0.00012, 0.0012, 0.011, 0.088], "900 K": [0.00016, 0.00082, 0.008, 0.062]}}, "undoped_seebeck_coefficient_microvolt_per_K": {"900 K": -707}, "undoped_seebeck_coefficient_with_scattering_by_density_of_states_microvolt_per_K": {"900 K": -784}, "undoped_seebeck_coefficient_by_axis_microvolt_per_K": {"best conducting": {"900 K": -672}, "second": {"900 K": -685}, "third": {"900 K": -817}}, "undoped_conductivity_over_relaxation_time_1e18_per_ohm_m_s": {"900 K": 0.00099}, "undoped_conductivity_over_relaxation_time_by_axis_1e18_per_ohm_m_s": {"best conducting": {"900 K": 0.0012}, "second": {"900 K": 0.0011}, "third": {"900 K": 0.00062}}, "undoped_carriers_of_each_sign_per_cm3": {"900 K": 1e+17}, "fermi_level_below_the_valence_band_top_eV": {"300 K": [-0.16, -0.1, -0.03, 0.04], "600 K": [-0.36, -0.24, -0.12, 0.02], "900 K": [-0.57, -0.39, -0.21, -0.01]}, "conductivity_mass_in_electron_masses": {"300 K": [8.7, 8.7, 9.1, 13], "600 K": [16, 16, 17, 23], "900 K": [25, 25, 25, 34]}, "seebeck_mass_in_electron_masses": {"300 K": [3.9, 3.9, 3.8, 2.2], "600 K": [2.4, 2.4, 2.3, 1.4], "900 K": [1.7, 1.7, 1.6, 1.0]}, "highest_power_factor_over_relaxation_time_1e10_W_per_m_K2_s": {"300 K": 2.7, "600 K": 1.9, "900 K": 1.3}, "doping_at_that_power_factor_per_cm3": {"300 K": 2e+20, "600 K": 3e+20, "900 K": 3e+20}, "seebeck_coefficient_at_that_power_factor_microvolt_per_K": {"300 K": 195, "600 K": 202, "900 K": 205}, "gap_of_these_bands_eV": 1.42}, "structure": {"cell": {"a": 6.453, "b": 9.26, "c": 9.316, "alpha": 64.71, "beta": 83.38, "gamma": 89.38}, "sites": [["Sr", "2i", 0.0959, 0.2087, 0.4241], ["Sr", "2i", 0.2057, 0.4158, 0.6483], ["Sr", "2i", 0.237, 0.0115, 0.0595], ["Sr", "2i", 0.3473, 0.5904, 0.1746], ["Sr", "2i", 0.3972, 0.845, 0.7383], ["Mo", "2i", 0.0783, 0.3563, 0.0252], ["Mo", "2i", 0.3802, 0.785, 0.4134], ["N", "2i", 0.0318, 0.5518, 0.8234], ["N", "2i", 0.0892, 0.8082, 0.9645], ["N", "2i", 0.15, 0.6729, 0.3989], ["N", "2i", 0.2694, 0.9491, 0.4584], ["N", "2i", 0.3476, 0.2991, 0.0514], ["N", "2i", 0.451, 0.1359, 0.783], ["N", "2i", 0.4672, 0.3465, 0.4223]], "relaxed_in": "r²SCAN", "starting_structure": "a measured one from the Crystallography Open Database"}, "ground_state": {"method": "r²SCAN", "program": "dft", "energy_above_hull_meV_per_atom": 0, "magnetic_order": "none"}, "notes_on_the_results": {"notes": ["The undoped crystal's own electrons and holes change the coefficient by 10 μV/K or more up to 10¹⁸ per cm³ at 900 K, and the second set's often at heavier doping and lower temperature too. Those values hang on the gap, and on giving electrons and holes the same relaxation time. r²SCAN usually makes a gap too narrow. HSE06 gives these bands a gap of 2.09 eV.", "The holes are so heavy that they may hop rather than move in bands, which the calculation assumes.", "The bands have a gap of 1.42 eV, against a gap of 1.42 eV without spin–orbit coupling.", "Within 0.3 eV of their top, the valence bands have maxima at the zone-boundary point k = (0.5, 0, 0.5) (one valley). Here k is in the reciprocal axes of the conventional cell. Valleys with a barrier of under 15 meV between them count as one. Where two bands cross, the interpolation can make the crossing look like a valley.", "The sums count the calculated bands' states within 1.2 eV of the band edges, with BoltzTraP2's limit on the Fermi function's argument (fd._FD_XMAX) set to 60. For the second set, our script finds the mean squared velocity at each energy in bins of 0.005 meV, on up to eight randomly shifted k-meshes.", "BoltzTraP2 interpolated the bands from 964 k-points that symmetry leaves distinct, and misses further points near the edges by about 1 meV. The crystal's lattice planes lie up to 8.4 Å apart, so each k-point near a band edge was put on a line of 16 across the zone, at right angles to those planes. As a check, the sums were repeated with lines of half as many, and with a Fourier series that is smoother from one line to the next, each time with other random shifts. That changes the given tables of Seebeck coefficients and conductivities by 2% or less, with a coefficient's size taken as at least 86 μV/K and at most 500.", "The undoped values hang on the gap, and the coefficient above all on the assumption that electrons and holes have the same relaxation time. At 300 and 600 K so few carriers cross the gap that they aren't given.", "The values without an axis are for grains of all orientations side by side. In so low a symmetry the axes are the conductivity's principal ones, which are found anew at each doping and temperature. It can conduct under 5% as well along the third as it does at best, so the coefficient there is of little use, and a few carriers of the other sign can set it."]}, "run_times": {"this_property": ["r²SCAN+SOC single point with band energies, 2 runs (28 atoms, 24 k-points): 88 s (bands at 42 k-points) and 1.8 min (bands at 161 k-points) on 16 vCPUs (AMD EPYC).", "r²SCAN+SOC single point with band energies, 5 runs (28 atoms, 24 k-points, bands at 159 k-points): 4.3 to 8.7 min each on 16 vCPUs (Intel Xeon), summing to 34 min.", "BoltzTraP2, band interpolation and Boltzmann transport, 3 runs (28 atoms, 9 bands): from 7 s (484 irreducible k-points) to 12 s (964 irreducible k-points) on 4 vCPUs (AMD EPYC), summing to 29 s.", "BoltzTraP2, band interpolation and search for valleys (28 atoms, 9 bands, 175 irreducible k-points): 3 s on 4 vCPUs (AMD EPYC).", "Together these used 9.9 vCPU-hours."]}}